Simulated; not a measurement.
{"formula": "Rb5KCl6", "space_group": "C2/m", "property": "band gap", "method": {"name": "HSE06, without phonons or spin–orbit coupling, but for the values that name the coupling", "program": "dft"}, "values": {"band_gap_eV": 6.38, "gap_type": "direct", "valence_top_at": "Γ", "conduction_bottom_at": "Γ", "least_direct_gap_eV": 6.38, "band_gap_with_spin_orbit_eV": 6.34}, "structure": {"cell": {"a": 7.959, "b": 13.782, "c": 7.956, "beta": 109.49}, "sites": [["Rb", "2a", 0, 0, 0], ["Rb", "4g", 0, 0.3315, 0], ["Rb", "4h", 0, 0.1663, 0.5], ["K", "2d", 0, 0.5, 0.5], ["Cl", "4i", 0.257, 0, 0.7461], ["Cl", "8j", 0.2442, 0.3373, 0.7451]], "relaxed_in": "r²SCAN+rVV10", "starting_structure": "a calculated one from the Alexandria database"}, "ground_state": {"method": "r²SCAN+rVV10", "program": "dft", "energy_above_hull_meV_per_atom": 7, "band_gap_eV": 5.56, "magnetic_order": "none"}, "notes_on_the_results": {"notes": ["The gap with spin–orbit coupling is HSE06's, less the 0.04 eV that the coupling takes from the gap in r²SCAN on this structure."], "on_the_method": {"known_error": "In our tests on 19 halides to which it gave over 6 eV, HSE06 was 2 eV narrower than the measured gap on average."}}, "run_times": {"this_property": ["HSE06 single point with band energies (12 atoms, 18 k-points, bands at 4 k-points): 27 s on 16 vCPUs (Intel Xeon).", "r²SCAN single point, 2 runs (12 atoms): 5 s (3×3×3 k-mesh) and 12 s (96 k-points) on 4 vCPUs (Intel Xeon).", "r²SCAN single point with band energies (12 atoms, 3×3×3 k-mesh, bands at 80 k-points): 15 s on 16 vCPUs (Intel Xeon).", "r²SCAN single point with band energies (12 atoms, 3×3×3 k-mesh, bands at 5 k-points): 7 s on 4 vCPUs (Intel Xeon).", "r²SCAN+SOC single point with band energies (12 atoms, 3×3×3 k-mesh, with a search for the band edges over many further k-points): 13 s on 16 vCPUs (Intel Xeon).", "Together these used 16 vCPU-minutes.", "Of these, the runs added for a study of the band edges with spin–orbit coupling (methods run: r²SCAN, r²SCAN+SOC) used 9.1 vCPU-minutes.", "A calculation may also rest on runs that weren't added for it."]}}